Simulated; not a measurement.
{"material": "Fm-3m HfO₂(110) on Im-3m W(110)", "what": "A dielectric film's permittivity, and the inverse capacitance of its ideal interface, calculated in r²SCAN+rVV10", "check_against_measurements": "The interface capacitance from this method failed its check against measurements, so it is only an ideal, abrupt interface's and shouldn't be taken for a real device's. On six measured capacitors it did worse than guessing, being about 60 m²/F too low for two of amorphous Al₂O₃, for which sapphire stood in, and from 7 too low to 9 too high for the others. The permittivities were far better than guessing, but also missed the bars that were set beforehand: the static one through a few crystals with soft modes, and the electronic one narrowly.", "cell": {"method": "Both lattices are from r²SCAN+rVV10 in VASP, and the electrode is strained to fit the film. This is the pair's smallest fit, whose faces needn't be those that would grow. The learned potential PET-MAD, with D3's dispersion, relaxed 32 placings and chose the endings and how the two lie. r²SCAN+rVV10 in our DFT code then relaxed the stack to 0.01 eV/Å, within any symmetry that it nearly had, and with the electrode's last 3 Å held where that potential left it. The DFT runs have no spin. It wasn't searched for unstable modes, and nothing tests whether the two would react.", "film": {"bulk_lattice_lengths_A": [5.038, 5.038, 5.038], "atoms": 108, "thickness_between_outer_atoms_A": 20.2, "plane_at_the_interface_before_relaxing": "3 Hf and 6 O"}, "electrode": {"bulk_lattice_lengths_A": [3.159, 3.159, 3.159], "atoms": 40, "thickness_between_outer_atoms_A": 9.0, "plane_at_the_interface_before_relaxing": "8 W", "strain_in_the_plane": "−2.3% and −2.3%"}, "shortest_distance_across": "2.29 Å, from the electrode's W to the film's O"}, "definitions": "The permittivity is along the film's normal. For a film of thickness t, 1/C per area is t/(ε ε₀) plus this one interface's inverse capacitance, and a capacitor's other interface adds its own. t counts from where the film would begin if all its atoms had the density of its middle, and each Å by which that plane is moved into the film adds 11.29/ε m²/F. A negative value only means that the film acts thinner than t. The added oxide thickness is the same quantity in Å of SiO₂. The electrode's imperfect screening is included. A small part of that, the Fermi level's rise within its bands, was worked out from its levels outside the program. Here t counts from 1.38 Å above the electrode's highest atom. Our DFT code's own output counts t from the input's dielectric_boundary, midway between the two sides, and lacks that small part, so it prints another value.", "with_relaxed_ions": {"method": "r²SCAN+rVV10, on 4×3 k-points with 0.15 eV of Gaussian smearing. A charged sheet over the film draws in 3×10¹² electrons per cm², and the values come from a straight line through the potential's change in the film. The ions relax in its field, at 0 K, with the film free along its normal and in shear but clamped in its plane. Constant forces cancel those that the first relaxation left.", "program": "Our DFT code (PAW, 500 eV)", "known_error": "The permittivity was a median of 4% from measurements at room temperature, on 39 crystals, but four of the five measured above 30 came out 18 to 110% too high. The inverse capacitance failed its check, and in trials on about 40 stacks a thicker film, a tighter relaxation or an electrode's finer k-mesh moved it by up to 0.8 m²/F, but for one that then fell into another structure.", "warnings": ["Some of these results are doubtful; see the notes after them."], "why_null": "The film is too thin or uneven for one permittivity, which varies by 6% in its middle.", "errors_from_the_lines_bend_and_any_leak_alone": {"permittivity": 2.0, "inverse_capacitance_m2_per_F": 0.2}, "static_permittivity": null, "inverse_interface_capacitance_m2_per_F": -0.7, "added_oxide_thickness_A": -0.2, "notes_on_the_results": {"warnings": ["The gate stack's results may be inaccurate because the permittivity varies by 6.0% near the middle of the film. Use a thicker film of one material.", "So high a permittivity rests on a soft mode, and is very sensitive to the lattice and the temperature."]}}, "with_frozen_ions": {"method": "r²SCAN+rVV10, on 4×3 k-points with 0.15 eV of Gaussian smearing. A charged sheet over the film draws in 3×10¹² electrons per cm², and the values come from a straight line through the potential's change in the film. The ions are frozen.", "program": "Our DFT code (PAW, 500 eV)", "known_error": "The permittivity was 5% too high on average, against 36 measured crystals. This inverse capacitance wasn't compared with measurements. A k-mesh twice as fine moved it by up to 0.3 m²/F on ten electrodes. VASP repeated it within 0.5 on five of the six stacks that had a value in both codes.", "errors_from_the_lines_bend_and_any_leak_alone": {"permittivity": 0.01, "inverse_capacitance_m2_per_F": 0.05}, "electronic_permittivity": 4.93, "inverse_interface_capacitance_m2_per_F": -1.2, "added_oxide_thickness_A": -0.4}, "bulk_crystal": {"method": "The dielectric response of the film's bulk crystal in r²SCAN+rVV10, along the film's normal, at 0 K and in a fixed cell", "program": "our DFT code", "known_error": "Against measurements, the electronic value was 5% too high on average (41 crystals). The static one was a median of 5% off (43), but up to 60% too high where a mode is soft, and over three times too high in rutile.", "pressure_at_this_lattice_GPa": 1.4, "static_permittivity": 31.9, "electronic_permittivity": 4.93}, "structure": {"about": "As relaxed above. The first 108 atoms are the film's.", "cell_in_the_plane_A": [[3.562, 5.038], [-7.125, 5.038]], "symbols": "Hf O O Hf O O Hf O O Hf O O Hf O O Hf O O Hf O O Hf O O Hf O O Hf O O Hf O O Hf O O Hf O O Hf O O Hf O O Hf O O Hf O O Hf O O Hf O O Hf O O Hf O O Hf O O Hf O O Hf O O Hf O O Hf O O Hf O O Hf O O Hf O O Hf O O Hf O O Hf O O Hf O O Hf O O Hf O O Hf O O W W W W W W W W W W W W W W W W W W W W W W W W W W W W W W W W W W W W W W W W", "positions_A": "-1.78 7.56 36.79; -3.56 8.77 37.07; 0.00 6.34 37.07; 0.00 5.03 35.43; -1.77 6.28 35.23; -5.36 3.79 35.23; -1.78 7.56 33.35; -3.58 3.78 33.46; -3.55 6.30 33.46; -3.56 5.04 31.70; -1.79 6.30 31.63; -5.34 3.78 31.63; -1.78 7.56 29.83; -3.56 8.82 29.85; 0.00 6.29 29.85; -3.56 5.04 28.09; -1.81 6.30 28.09; -1.75 8.81 28.09; -1.78 7.56 26.28; -3.56 8.81 26.35; -3.53 6.29 26.26; -3.56 5.04 24.50; -1.70 6.30 24.48; -1.86 8.81 24.48; -1.78 7.56 22.65; -3.58 8.81 22.58; -3.54 6.29 22.76; -3.56 5.04 20.97; -1.90 6.31 20.88; -5.23 3.76 20.88; -1.78 7.56 19.05; -3.55 8.81 19.28; -3.70 6.32 19.08; -3.56 5.04 17.43; -1.70 6.25 17.40; -1.86 8.86 17.40; -5.34 7.55 36.79; 0.00 3.73 37.05; -3.56 6.34 37.03; -3.56 5.04 35.39; -5.35 6.29 35.21; 1.79 3.79 35.23; 1.78 2.52 33.36; -3.57 8.81 33.43; -0.02 1.26 33.45; 0.00 0.00 31.70; -5.34 6.29 31.68; 1.78 3.78 31.63; 1.78 2.52 29.84; -0.03 3.78 29.88; -3.59 6.30 29.87; 0.00 -0.01 28.10; -5.35 6.30 28.03; 1.75 3.78 28.09; 1.80 2.52 26.27; 0.03 3.78 26.25; -0.03 1.26 26.25; 0.00 0.01 24.52; -5.33 6.30 24.51; 1.87 3.77 24.50; 1.78 2.52 22.71; 0.03 3.78 22.78; -0.03 1.26 22.78; -7.07 5.06 20.93; -5.35 6.28 21.01; 1.63 3.76 20.84; 1.79 2.60 19.07; -0.16 3.75 19.04; 0.16 1.28 19.04; 3.55 5.01 17.45; -5.25 6.28 16.86; 1.91 3.77 17.38; -1.79 2.52 36.79; -3.56 3.73 37.03; 0.00 1.31 37.05; -3.56 10.08 35.43; 1.77 6.28 35.23; -1.78 3.79 35.21; -1.78 2.51 33.36; 0.02 3.78 33.45; 0.00 6.30 33.43; 0.00 5.03 31.70; -1.78 1.26 31.63; -1.78 3.78 31.68; -1.78 2.52 29.84; -3.53 3.78 29.87; 0.03 1.26 29.88; 0.00 5.04 28.10; -1.75 1.26 28.09; -1.78 3.78 28.03; -1.80 2.51 26.27; -3.59 3.78 26.26; 0.00 6.30 26.35; 0.00 5.02 24.52; -1.86 1.26 24.50; -1.79 3.77 24.51; -1.77 2.52 22.71; -3.58 3.78 22.76; 0.01 6.31 22.58; -0.06 5.02 20.93; -1.63 1.28 20.84; -1.78 3.80 21.01; -1.79 2.44 19.07; -3.42 3.75 19.08; -0.01 6.30 19.28; 0.01 5.06 17.45; 1.65 6.30 17.38; -1.88 3.80 16.86; 0.45 1.26 6.00; 1.34 2.52 8.20; 0.44 1.26 10.48; 1.33 2.53 12.75; 0.51 1.30 14.97; -3.12 3.78 6.00; -2.23 5.04 8.20; -3.11 3.78 10.48; -2.23 5.04 12.74; -3.10 3.77 14.93; -0.45 3.78 6.00; 0.45 5.04 8.20; -0.44 3.78 10.48; 0.45 5.04 12.77; -0.51 3.73 14.97; 2.23 3.78 6.00; 3.12 5.04 8.20; 2.23 3.78 10.48; 3.11 5.03 12.77; 2.19 3.78 15.05; -4.01 6.30 6.00; -3.12 7.56 8.20; -4.01 6.30 10.48; -3.11 7.57 12.75; -4.02 6.30 14.93; -1.34 6.30 6.00; -0.45 7.56 8.20; -1.33 6.29 10.47; -0.45 7.54 12.75; -1.37 6.32 15.03; 1.34 6.30 6.00; -1.34 2.52 8.20; 1.34 6.29 10.48; -1.33 2.50 12.75; 1.38 6.29 15.05; -2.23 8.82 6.00; -4.90 5.04 8.20; -2.23 8.82 10.47; -4.89 5.03 12.74; -2.19 8.80 15.03"}, "run_times": ["structure search with the learned potential PET-MAD and D3 (148 atoms): 364 s on 16 vCPUs (AMD EPYC).", "r²SCAN+rVV10 relaxation of the stack in our DFT code (148 atoms): 803 s on 16 vCPUs (AMD EPYC).", "r²SCAN+rVV10 gating of the stack with frozen ions in our DFT code (148 atoms): 648 s on 16 vCPUs (AMD EPYC).", "r²SCAN+rVV10 gating of the stack with relaxed ions in our DFT code (148 atoms): 1,639 s on 32 vCPUs (AMD EPYC).", "r²SCAN+rVV10 dielectric response of the bulk crystal in our DFT code (3 atoms): 16 s on 16 vCPUs (AMD EPYC)."]}